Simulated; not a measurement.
{"formula": "SrGaAsO", "space_group": "P6_3mc", "property": "electric field gradients and quadrupole couplings", "method": {"name": "r²SCAN", "program": "dft", "known_error": "In our tests on 74 crystals, 83 quadrupole couplings of various elements lay typically 10% from the measured ones, and within 25% four times in five, though small ones can be far off."}, "notes": ["The gradients are for atoms at rest. Vzz is the tensor's principal value of largest size. A coupling is the size of eQVzz/h, for the isotope's tabulated quadrupole moment Q (Stone, IAEA, INDC(NDS)-0833, 2021).", "The remaining notes are on the crystal's structure and ground state.", "The gap in r²SCAN is typically 20 to 30% too narrow, by our tests."], "values": {"sites": {"Sr": {"Vzz_1e21_V_per_m2": 8.15, "asymmetry": 0.0, "isotope": "87Sr", "quadrupole_coupling_size_MHz": 60.1, "highest_NQR_line_MHz": 10.0}, "Ga": {"Vzz_1e21_V_per_m2": -4.19, "asymmetry": 0.0, "isotope": "69Ga", "quadrupole_coupling_size_MHz": 17.3, "highest_NQR_line_MHz": 8.66}, "As": {"Vzz_1e21_V_per_m2": -12.1, "asymmetry": 0.0, "Vzz_axis": "along c", "isotope": "75As", "quadrupole_coupling_size_MHz": 91.0, "highest_NQR_line_MHz": 45.5}, "O": {"Vzz_1e21_V_per_m2": 6.21, "asymmetry": 0.0, "isotope": "17O", "quadrupole_coupling_size_MHz": 3.84, "highest_NQR_line_MHz": 1.15}}}, "structure": {"cell": {"a": 4.024, "c": 11.828}, "sites": [["Sr", "2b", "1/3", "2/3", 0], ["Ga", "2a", 0, 0, 0.2206], ["As", "2b", "1/3", "2/3", 0.2951], ["O", "2a", 0, 0, 0.0636]], "relaxed_in": "r²SCAN", "starting_structure": "a calculated one from the Alexandria database"}, "ground_state": {"method": "r²SCAN", "program": "dft", "energy_above_hull_meV_per_atom": 0, "magnetic_order": "none"}, "notes_on_the_results": {"notes": ["By Löwdin's projections, As's p orbital along the axis of Vzz holds 1.43 electrons, and the two across it 1.20 each on average. These counts move charge from anions to cations, so they compare only between sites with like neighbours, and to about 0.03 electron. In our tests such counts followed large changes of a gradient, but not always those of about 10%."]}, "run_times": {"this_property": ["r²SCAN single point with electric field gradients (8 atoms, 324 k-points): 9 s on 4 vCPUs (AMD EPYC).", "r²SCAN single point (8 atoms, 324 k-points): 13 s on 4 vCPUs (AMD EPYC).", "Together these used 88 vCPU-seconds."]}}